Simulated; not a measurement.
{"formula": "SeO2", "space_group": "P2_12_12_1", "property": "piezoelectric response", "method": {"name": "r²SCAN+rVV10, from the Berry phases and stresses of strained cells, the Born charges and the vibrations at Γ, at 0 K, with the response to a field in r²SCAN", "program": "dft", "known_error": "In our tests of r²SCAN on three crystals like wurtzite, d₃₃ was 2 to 20% from the measured one, and a soft crystal's coefficients, or those whose electrons' and atoms' parts largely cancel, can be much further off."}, "notes": ["The coefficients are the independent ones of one domain, in Voigt's notation, with x along a and y in the plane of a and b. e is for a held strain, and d for a free crystal. Both change sign in the inverted crystal.", "The remaining notes are on the crystal's structure and ground state.", "The gap in r²SCAN+rVV10 is typically 20 to 30% too narrow, by our tests."], "caution": "The crystal's structure or ground state is in some doubt; see the notes after the results.", "structure": {"cell": {"a": 4.285, "b": 4.993, "c": 8.026}, "sites": [["Se", "4a", 0.1718, 0.0676, 0.4024], ["O", "4a", 0.1959, 0.1971, 0.2174], ["O", "4a", 0.2203, 0.6386, 0.0334]], "relaxed_in": "r²SCAN+rVV10", "starting_structure": "a calculated one from the Alexandria database"}, "values": {"largest_longitudinal_e_C_per_m2": 0.46, "largest_longitudinal_d_pC_per_N": 16.3, "largest_shear_d_pC_per_N": 51.6, "size_of_hydrostatic_d_pC_per_N": 0.0, "largest_longitudinal_g_mV_m_per_N": 158, "largest_thickness_coupling_k2_percent": 4.2, "largest_shear_thickness_coupling_k2_percent": 20.9, "largest_clamped_film_e31f_C_per_m2": 0.74, "largest_harvesting_figure_GPa": 5.6, "e_C_per_m2": {"e14": 0.13, "e25": 0.46, "e36": 0.61}, "d_pC_per_N": {"d14": 4.2, "d25": 28.7, "d36": 51.6}, "elastic_constants_GPa": {"C11": 88.9, "C12": 0.1, "C13": 3.3, "C22": 33.6, "C23": 22.1, "C33": 69.7, "C44": 31.8, "C55": 15.9, "C66": 11.9}}, "ground_state": {"method": "r²SCAN+rVV10", "program": "dft", "energy_above_hull_meV_per_atom": 20, "magnetic_order": "none"}, "notes_on_the_results": {"notes": ["The longitudinal e is largest in size along (x, y, z) = (0.58, 0.58, 0.58), at +0.46 C/m². Of that, +0.11 comes from the electrons with the atoms held, and +0.35 from the atoms' shifts, to which the vibration at 202 cm⁻¹ (73% Se and 27% O, by kinetic energy) gives +0.19.", "A plate's most nearly longitudinal thickness vibration has a coupling k² of up to 4.2%, with the plate's normal along (x, y, z) = (0.60, 0.67, 0.43). Along it, the static permittivity with the cell held is 9.5, and the stiffness against stretching is 48 GPa. A shear thickness vibration's k² is up to 20.9%, with the normal along (x, y, z) = (0.00, 0.79, 0.61). Its motion is along (x, y, z) = (1.00, 0.00, 0.00), with an e of 0.52 C/m² in size and a stiffness at zero field of 13.3 GPa. The static permittivity along that normal is 8.5.", "In a film that its substrate holds in the plane, the transverse coefficient e₃₁,f, which is the charge on its faces for a stretch in the plane, is up to 0.74 C/m² in size, with the film's normal along (x, y, z) = (0.37, 0.52, 0.77). With that normal, e₃₁,f is −0.74 C/m² for a stretch along (x, y, z) = (0.88, −0.46, −0.11), against +0.13 for one across that. Of the −0.74, −0.30 comes from the electrons with the atoms held, and −0.44 from the atoms' shifts, to which the vibration at 294 cm⁻¹ (50% O and 50% Se, by kinetic energy) gives −0.26. The harvesting figure e₃₁,f²/ε is up to 5.6 GPa, with the normal along (x, y, z) = (0.37, 0.82, 0.44), where e₃₁,f is 0.67 C/m² in size and the film's relative permittivity is 8.9.", "In size, the largest longitudinal d is 16.3 pC/N, along (x, y, z) = (0.58, 0.58, 0.58). The largest voltage coefficient g of a plate with electrodes on its faces, which is d over the free crystal's permittivity, both along its normal, is 158 mV m/N, along (x, y, z) = (0.56, 0.66, 0.51). The largest shear coefficient of any cut is 51.6 pC/N in size, with the field along c, and the shear in the plane normal to the field. The crystal isn't polar, so an equal pressure on all sides gives no polarisation.", "The remaining notes are on the crystal's structure and ground state.", "The crystal lies 20 meV per atom above another structure of this formula, a measured one (COD 9008418) in space group P4_2/mbc."]}, "run_times": {"this_property": ["r²SCAN+rVV10 finite-difference Γ-point phonons with their ground state (12 atoms, 72 k-points): 56 s on 16 vCPUs (AMD EPYC).", "r²SCAN DFPT permittivity and Born charges with their ground state (12 atoms, 72 k-points, further k-points of its own for the field's response): 11 s on 16 vCPUs (AMD EPYC).", "r²SCAN+rVV10 single point with Berry-phase polarisation, 7 runs (12 atoms, 90 k-points): 15 to 19 s each on 4 vCPUs (AMD EPYC), summing to 2.0 min.", "Together these used 26 vCPU-minutes."]}}